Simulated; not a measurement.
{"formula": "Y2B5", "space_group": "P2_1/c", "property": "surface energy and work function", "of": {"face": "(0 1 0)", "termination": "2 Y, with B at 0.11 Å beneath it as cut"}, "method": {"name": "r²SCAN on a slab", "program": "dft", "known_error": "In our r²SCAN tests, work functions were 0.2 eV too low on average and up to 0.7 (37 faces of 16 crystals), and five elements' mean surface energies within 21% of measurement; compounds' are untested."}, "notes": ["The surface stress is rough: in our test on one face of a metal, it went from 0.8 to 1.9 N/m with the mesh and the thickness.", "The cut breaks 44.7 Y–B (2.62 to 2.99 Å), 12.2 Y–Y (3.62 to 3.68 Å) and 4.1 B–B (1.72 Å) bonds per nm², for the two new faces together.", "The slab is bare and stoichiometric. A learned potential (PET-OMat) chose its cut and starting positions, from which r²SCAN relaxed it. A reconstruction may have been missed, and no other thickness was tried."], "structure": {"cell": {"a": 7.09, "b": 7.105, "c": 7.13, "beta": 103.27}, "sites": [["Y", "4e", 0.2312, 0.1922, 0.1255], ["Y", "4e", 0.2415, 0.6853, 0.2532], ["B", "4e", 0.0742, 0.5103, 0.9248], ["B", "4e", 0.3141, 0.5018, 0.9592], ["B", "4e", 0.4964, 0.1733, 0.4605], ["B", "4e", 0.4965, 0.5383, 0.8262], ["B", "4e", 0.5015, 0.0898, 0.9105]], "relaxed_in": "r²SCAN", "starting_structure": "a guess, made by putting other elements into another crystal's structure, and relaxing or resizing it with learned potentials", "slab": {"atoms": 56, "thickness_A": 14.2, "surface_cell": {"a": 7.09, "b": 7.13, "gamma": 76.7}}}, "values": {"surface_energy_J_per_m2": 2.27, "work_function_eV": 2.75, "tensile_surface_stress_averaged_over_directions_N_per_m": 1.2, "outer_atoms_move_out_from_slab_middle_A": {"Y": -0.1}}, "ground_state": {"method": "r²SCAN", "program": "dft", "energy_above_hull_meV_per_atom": 0, "magnetic_order": "none"}, "run_times": {"this_property": ["The learned potential PET-OMat, first guess at the structure, which DFT may not use (28 atoms): 13 s on 4 vCPUs (AMD EPYC).", "The learned potential PET-OMat, screening and relaxations of candidate slabs, 3 runs (at most 112 atoms): from 2.2 min (1 face) to 5.9 min (12 faces) on 16 vCPUs (AMD EPYC), summing to 10 min.", "r²SCAN relaxation in a fixed cell, 5 runs (cell with vacuum): from 78 s (56 atoms, 36 k-points, 6 steps) to 2.4 min (112 atoms, 18 k-points, 7 steps) on 16 vCPUs (AMD EPYC), summing to 8.3 min.", "r²SCAN single point, 9 runs: from 33 s (28 atoms, 640 k-points) to 2.1 min (112 atoms, 32 k-points, cell with vacuum) on 16 vCPUs (AMD EPYC), summing to 11 min.", "Together these used 7.9 vCPU-hours.", "These runs were for 5 cuts of its faces together."]}}